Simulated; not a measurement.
{"defect": "a vacancy of O", "passivant": "2 F", "place": "0.4 Å into the amorphous In₃GaZn₂O₈ from interface 1, amorphous In₃GaZn₂O₈ under amorphous Al₂O₃", "stack": "amorphous Al₂O₃ on amorphous In₃GaZn₂O₈", "series": ["the passivants of one O vacancy (at O216, a vacancy of O) in a stack of amorphous Al₂O₃ on amorphous In₃GaZn₂O₈, by the passivant", "2 F at the O vacancy of amorphous In₃GaZn₂O₈ in a stack of amorphous Al₂O₃ on amorphous In₃GaZn₂O₈, by its depth at interface 1, amorphous In₃GaZn₂O₈ under amorphous Al₂O₃", "2 F, at the vacancy that O216 leaves in a stack of amorphous Al₂O₃ on amorphous InGa₃Zn₂O₈, and in stacks made from the same glass, by the channel's share of In among In and Ga"], "model": "The clean cell has 270 atoms and is 11.0 × 11.0 Å in the plane. It repeats 15 Å of amorphous In₃GaZn₂O₈ and 12 Å of amorphous Al₂O₃, with no vacuum. The periodic stack has 15 Å of amorphous In₃GaZn₂O₈ and 12 Å of amorphous Al₂O₃, with two abrupt interfaces and no hydrogen. Both glasses were melted and quenched together, with walls to keep their cations from mixing, on the learned potential NEP89, and then annealed on the learned potential PET-MAD, while a restraint kept the layers from polarising along the normal. This one was chosen from 8 that r²SCAN relaxed, by their energies, gaps, built-in fields and odd coordinations. It was quenched as InGaZnO₄, and In then replaced half of the Ga, evenly in depth and on the sites with more neighbours. r²SCAN aged it by keeping whichever of 882 local disturbances lowered it, and relaxed its atoms and its period at a fixed area. The glass rearranged on that replacement, with atoms moving by up to 2.1 Å, so a site may have other neighbours than in the InGaZnO₄ stack. It is one model of many possible local structures.", "method": "Plane-wave PAW DFT in our DFT code, with waves that fade out about a cutoff of 510 eV and end at 561, the one k-point (¼, ¼, ¼) and 0.01 eV of Gaussian smearing. The meta-GGA r²SCAN and the screened hybrid HSE06 each relaxed all the atoms, at a fixed lattice. The learned potential PET-MAD, which knows no charge, relaxed 52 starts of the bare defect and 62 with the passivant, and proposed their forms. Rough neutral single points, and then the relaxed states' orbitals, suggested which charges could be stable with the Fermi level between about -0.1 and 3.9 eV on HSE06's scale below. No charge past ±4 was tried, nor past ±2 in a cell that differs from the clean one only by an O atom or an added H. r²SCAN relaxed the likeliest forms, and any that were built by rule, with the charge +2, +1 or 0 when bare and 0 with the passivant. In each charge that the bare defect or the passivated one held, it also relaxed any new form among the lowest two that another learned potential found from those forms and 32 or more distortions. For the bare and the passivated defect that search had two rounds, whose starts and forms are counted together, repeats included. The second had more and other distortions, and handed up to twice as many forms to r²SCAN. In the end, in the model of the images, one Gaussian and its dipole were replaced, unless that gave a lower energy, by three Gaussian charges of either sign, at the defect's centre and 4 Å above and below it, which add up to its own and are fitted to the far atoms' potential. The forms were then ranked again. HSE06 relaxed the lowest of them, and further starts. Each charge's lowest state was then solved again with a free spin and a search for lower electronic states. A charge counts only if it stays at the defect, and its periodic images are removed by this study's own solution of Komsa and Pasquarello's model for layered dielectrics. The single points are only of the charges that HSE06 holds. So small a cell can't show a shallow level. A layer's band edges are calculated apart, in the same functional on a k-mesh, and lined up by the potential at its inner atoms. They are the bulk material's, and lack a thin layer's confinement, though a monolayer's are those of the lone sheet. A crystal's have r²SCAN's shift from spin–orbit coupling, which nothing else has, and a glass's lie in the tails of its bands. No energy has vibrations or temperature.", "known_errors": "Against 10 measured activation energies of H₂'s reaction with dangling bonds and of the H's loss, with zero-point terms, HSE06 was 0.35 eV off on average (16% of their size). That missed our marks, but beat predicting no change between like cases. The others' mean misses were: HISS 0.36 eV (17%), r²SCAN 0.39 eV (18%). At the Si and Ge of a channel, its barriers counted from H₂ in the gas were on average 0.33 eV too low (21%), and its energies to free an H atom 0.48 eV too high (18%). Some of the measured barriers count from H₂ dissolved in the oxide, which could move that first error by 0.1 eV (6%) either way. Those are all in Si, SiGe, SiC or SiO₂, and no other material's, passivant's or step's energy was checked. r²SCAN's anharmonic X–H stretches were on average 2.6% from 12 measured ones, some of them on free surfaces. That failed our check, as it did no better between like cases than predicting no change. Against 10 measured levels of dangling bonds at Si and SiC under SiO₂, HSE06 was 0.58 eV off on average (28% of the gap). That failed our check, as it did no better between like cases than predicting no change. On Si its +1/0 levels were on average 0.31 eV too low (28%), and its 0/−1 levels 0.13 eV too high (12%). On SiC those of a C adatom over a second-layer C, which may not be the measured centre, were 2.01 eV too high (62%). Against 46 measured levels of main-group defects in bulk crystals, placed in the middle of such stacks' channels, HSE06 gave a value for 43, and was 0.13 eV off on average (7% of the gap). That missed our marks, but beat predicting no change between like cases. Against 24 measured levels of transition metals placed likewise, HSE06 was 0.18 eV off on average (13% of the gap). That passed our check. Against 9 measured levels in insulators, which are less surely assigned, HSE06 gave a value for 7, and was 0.54 eV off on average (8% of the insulator's calculated gap), mostly too low. That missed our marks, but beat predicting no change between like cases. Against 36 measured valence offsets at insulators, HSE06 was 0.73 eV off on average (36% of their size), mostly too low. That missed our marks, but beat predicting no change between like cases. HSE06's isotropic hyperfine couplings were a median of 22% from 9 measured ones. That missed our marks, but beat predicting no change between like cases. A 4×4 k-mesh moved r²SCAN's formation energies of seven defects by up to 0.03 eV (about 1%) in a stack on Si that is 12 Å wide, and a Si vacancy's by 0.18 eV (about 5%) in one of 11 Å. The search for forms had one round unless the method says two, and it can miss a lower one, above all in a glass. After one round, a harder search put some charge over 0.1 eV lower in r²SCAN in 18 of 70 random defects, by 0.55 eV on average (19% of those formation energies) and up to 1.3. After two, a third round did so in 8 of 50 others, by 0.47 eV on average (23% of those formation energies) and up to 1.0. A state with fewer than two unpaired electrons had our DFT code's light search for lower electronic states, and its standard one lowered none of 180 such states. In 139 defects, VASP's r²SCAN levels on the same structures differed by 0.02 eV on average (0.8% of the first layer's HSE06 gap). In 73 cases drawn at random, a wider search from another seed found a passivated form over 0.1 eV lower in r²SCAN for 21, by up to 3.44 eV (74% of its binding energy). In 69 cases, VASP's r²SCAN binding energy on the same structures differed by 0.03 eV on average (0.5%).", "notes": ["The lone interstitial: In HSE06's charge −1 it brings the new bonds In30–F271, Zn54–F271 and O134–Al171.", "In HSE06 the valence band of amorphous Al₂O₃ reaches into the gap of amorphous In₃GaZn₂O₈, to 0.17 eV, so a level or a Fermi level under that lies in that band.", "Bare: No vacancy was annealed. An ionic glass can close up around an ionised one, so charge +2 may reach lower forms, which would raise its levels. In two bulk cells of amorphous IGZO, anneals gained 0.5 to 0.9 eV, though much of that may have been the glass's own ageing.", "Bare: A level within about 1 eV of an edge of amorphous In₃GaZn₂O₈ may be that of a carrier which the glass traps by itself, beside the defect.", "Bare: At a level outside the gap of amorphous In₃GaZn₂O₈, one of the two charges would in time give its carrier to those bands. It stays at the defect here, since this thin cell's gap is wider or its own atoms hold it.", "With the passivant: No other charge was run, as no form had an orbital at the defect that could take one in that range. This cell can't show a shallow level."], "conventions": "Edges, levels and orbitals count from each functional's own valence edge of amorphous In₃GaZn₂O₈, where that layer comes nearest to the bare defect, though a lone interstitial inside that layer counts from the edge at its own place. A built-in field makes that edge vary with depth, which moves any energy that changes the charge. A binding energy is what it takes to remove the passivant, and a reaction energy is negative where passivation gives energy off. An energy at an edge or at mid-gap has the Fermi level there in amorphous In₃GaZn₂O₈, and each defect in its lowest held charge. Atoms keep their numbers in the clean stack, added ones follow those, and z runs across the layers. Each near atom is at its periodic image nearest the defect, so a bond may cross the cell's edge. An IAO charge is an atom's charge in our DFT code's intrinsic atomic orbitals.", "band_edges_eV": {"HSE06": {"amorphous In₃GaZn₂O₈": {"valence": 0.0, "conduction": 2.26}, "amorphous Al₂O₃": {"valence": 0.17, "conduction": 5.61}}, "HISS": {"amorphous In₃GaZn₂O₈": {"valence": 0.0, "conduction": 3.19}, "amorphous Al₂O₃": {"valence": 0.08, "conduction": 6.59}}, "TASK": {"amorphous In₃GaZn₂O₈": {"valence": 0.0, "conduction": 2.07}, "amorphous Al₂O₃": {"valence": 0.05, "conduction": 6.17}}, "r²SCAN": {"amorphous In₃GaZn₂O₈": {"valence": 0.0, "conduction": 1.18}, "amorphous Al₂O₃": {"valence": 0.16, "conduction": 4.53}}}, "binding_energy_eV": {"against 2 free F atoms": {"with both in charge 0": {"HSE06": 9.75, "HISS": 10.25, "r²SCAN": 10.28}, "at the valence edge": {"HSE06": 3.98, "HISS": 3.31, "r²SCAN": 6.45}, "at mid-gap": {"HSE06": 6.24, "HISS": 6.5, "r²SCAN": 7.63}, "at the conduction edge": {"HSE06": 8.5, "HISS": 9.68, "r²SCAN": 8.82}}, "against 2 separate atoms of interstitial F, as found at one place 5.9 Å into the amorphous In₃GaZn₂O₈": {"at the valence edge, where HSE06 gives that the charge −1": {"HSE06": 1.19, "r²SCAN": 1.14}, "at mid-gap, where HSE06 gives that the charge −1": {"HSE06": 1.19, "r²SCAN": 1.14}, "at the conduction edge, where HSE06 gives that the charge −1": {"HSE06": 1.19, "r²SCAN": 1.14}}}, "reaction_energy_at_mid-gap_eV": {"exchanging atoms with F₂ molecules": {"HSE06": -4.69, "HISS": -5.2, "r²SCAN": -5.92}, "from 2 HF, giving off H₂": {"HSE06": 1.12, "HISS": 0.88, "r²SCAN": -0.29}}, "effect on the gap of amorphous In₃GaZn₂O₈": {"bare, it has the charge +2 across the gap, as a fixed charge or an ionised donor; with the passivant, it is neutral across the gap": ["HSE06", "HISS", "r²SCAN"]}, "lowest_held_charges_as_the_Fermi_level_rises_through_that_gap": {"bare": {"HSE06": ["+2"], "HISS": ["+2"], "TASK": ["+2", "0"], "r²SCAN": ["+2"]}, "passivated": {"HSE06": ["0"], "HISS": ["0"], "r²SCAN": ["0"]}}, "charge_transition_levels_eV": {"bare": {"+2/+1, which are never the lowest together in HSE06": {"HSE06": 3.75, "HISS": 4.4, "TASK": 2.56, "r²SCAN": 2.64}, "+2/0": {"HSE06": 2.89, "HISS": 3.47, "TASK": 1.93, "r²SCAN": 1.91}, "+1/0, which are never the lowest together in HSE06": {"HSE06": 2.03, "HISS": 2.54, "TASK": 1.3, "r²SCAN": 1.19}}, "passivated": "No deep level was found."}, "agreement_of_the_functionals": {"spread_of_the_binding_energy_at_mid-gap": "1.39 eV, or 22% of HSE06's binding energy", "all_give_the_reaction_with_the_elements_one_sign": true, "all_give_one_effect_on_the_gap": true}, "bare_at_mid-gap_in_HSE06": [{"charge": "+2", "net_spin_moment_mu_B": 0, "atoms": [{"atom": "Ga11", "bonds_angstrom": {"O193": 1.805, "O106": 1.855, "O264": 1.858, "O101": 1.879}, "bond_angles_degrees": [84.4, 100.5, 107.8, 108.0, 117.8, 132.1], "iao_charge": 1.13, "iao_charge_in_the_clean_stack": 1.11}, {"atom": "Al179", "bonds_angstrom": {"O112": 1.741, "O106": 1.763, "O62": 1.804, "O134": 1.811}, "bond_angles_degrees": [88.2, 107.1, 110.0, 110.2, 114.4, 124.9], "iao_charge": 1.3, "iao_charge_in_the_clean_stack": 1.27}, {"atom": "Zn47", "bonds_angstrom": {"O246": 1.813, "O240": 2.046, "O226": 2.084, "O105": 2.211}, "bond_angles_degrees": [72.7, 86.8, 99.3, 107.9, 138.9, 143.9], "iao_charge": 1.53, "iao_charge_in_the_clean_stack": 1.53}, {"atom": "Zn44", "bonds_angstrom": {"O138": 1.884, "O193": 1.902, "O74": 2.063, "O104": 2.077}, "bond_angles_degrees": [89.2, 91.6, 97.3, 110.1, 114.6, 142.3], "iao_charge": 1.51, "iao_charge_in_the_clean_stack": 1.52}, {"atom": "O264", "bonds_angstrom": {"Ga11": 1.858, "Al178": 1.897, "In14": 2.088}, "bond_angles_degrees": [91.9, 119.5, 148.6], "iao_charge": -0.86, "iao_charge_in_the_clean_stack": -1.0}, {"atom": "Al141", "bonds_angstrom": {"O111": 1.805, "O233": 1.819, "O211": 1.832, "O108": 1.876, "O139": 2.224}, "iao_charge": 1.31, "iao_charge_in_the_clean_stack": 1.3}, {"atom": "O219", "bonds_angstrom": {"Al159": 1.84, "Al145": 1.851, "Al150": 1.881}, "bond_angles_degrees": [96.6, 114.5, 136.8], "iao_charge": -0.88, "iao_charge_in_the_clean_stack": -0.88}, {"atom": "Al150", "bonds_angstrom": {"O234": 1.787, "O270": 1.806, "O233": 1.833, "O236": 1.857, "O219": 1.881}, "iao_charge": 1.32, "iao_charge_in_the_clean_stack": 1.28}], "distances_across_the_defect_angstrom": {"Ga11–Al179": 3.36, "Ga11–Zn47": 4.31, "Al179–Zn47": 4.87}, "new_bonds_angstrom": {"Ga11–O264": 1.86, "Zn44–O104": 2.08, "Zn47–O105": 2.21, "O73–Al151": 1.93, "O115–Al182": 2.15, "Al178–O199": 1.96}, "broken_bonds_angstrom": {"Zn44–O264": 2.99, "Al141–O219": 2.4, "Al150–O199": 2.93, "Al151–O233": 2.62}, "largest_move_of_a_host_atom_angstrom": {"within 5 Å": 0.78, "beyond": 0.65}, "included_correction_for_periodic_images_eV": 0.35}], "passivated_in_HSE06": [{"charge": "0", "net_spin_moment_mu_B": 0, "atoms": [{"atom": "F271", "bonds_angstrom": {"Al179": 1.988, "Ga11": 2.109, "Zn47": 2.117}, "bond_angles_degrees": [94.4, 130.7, 134.7], "iao_charge": -0.57}, {"atom": "F272", "bonds_angstrom": {"Zn47": 2.009, "In3": 2.126}, "bond_angles_degrees": [103.3], "iao_charge": -0.65}, {"atom": "Ga11", "bonds_angstrom": {"O193": 1.811, "O106": 1.852, "O101": 1.906, "O264": 1.982, "F271": 2.109}, "iao_charge": 1.15, "iao_charge_in_the_clean_stack": 1.11}, {"atom": "Al179", "bonds_angstrom": {"O112": 1.757, "O106": 1.793, "O62": 1.829, "O134": 1.984, "F271": 1.988}, "iao_charge": 1.3, "iao_charge_in_the_clean_stack": 1.27}, {"atom": "Zn47", "bonds_angstrom": {"O246": 1.829, "O226": 1.965, "F272": 2.009, "F271": 2.117}, "bond_angles_degrees": [73.8, 91.2, 99.8, 108.8, 113.7, 146.1], "iao_charge": 1.55, "iao_charge_in_the_clean_stack": 1.53}, {"atom": "Zn44", "bonds_angstrom": {"O138": 1.872, "O193": 1.887, "O74": 2.066, "O104": 2.177}, "bond_angles_degrees": [89.7, 90.0, 93.1, 106.9, 113.4, 148.8], "iao_charge": 1.51, "iao_charge_in_the_clean_stack": 1.52}, {"atom": "O264", "bonds_angstrom": {"Al178": 1.773, "Ga11": 1.982, "In14": 2.13}, "bond_angles_degrees": [89.1, 111.5, 158.8], "iao_charge": -0.9, "iao_charge_in_the_clean_stack": -1.0}, {"atom": "O240", "bonds_angstrom": {"Al164": 1.774, "Al153": 1.8, "Al172": 1.926}, "bond_angles_degrees": [95.7, 123.7, 126.5], "iao_charge": -0.92, "iao_charge_in_the_clean_stack": -0.94}], "distances_across_the_defect_angstrom": {"Ga11–Al179": 3.01, "Al179–Zn47": 3.73, "Ga11–Zn47": 3.9}, "new_bonds_angstrom": {"In3–F272": 2.13, "Ga11–O264": 1.98, "Ga11–F271": 2.11, "Zn44–O104": 2.18, "Zn47–F271": 2.12, "Zn47–F272": 2.01, "Al179–F271": 1.99}, "broken_bonds_angstrom": {"Zn44–O264": 2.7, "Zn47–O240": 2.77}, "largest_move_of_a_host_atom_angstrom": {"within 5 Å": 0.52, "beyond": 0.12}, "included_correction_for_periodic_images_eV": 0.0, "near_atoms_angstrom": {"F271": [0.08, -0.86, 0.31], "F272": [-0.14, 1.45, -0.54], "Zn47": [-1.65, 0.34, 0.16], "Al179": [2.01, -0.37, 0.32], "O62": [1.65, 1.05, 1.43], "O112": [2.3, -0.02, -1.38], "Al192": [0.14, 1.37, 2.4], "O226": [-1.57, 1.26, 1.9], "O246": [-2.74, -0.34, -1.14], "Ga11": [0.45, -2.94, 0.31], "O106": [2.11, -2.14, 0.53], "O215": [0.09, -0.29, 3.25], "Zn59": [2.08, 1.88, -1.81], "O193": [-0.22, -3.28, -1.34], "Al164": [-1.1, -1.61, 3.0], "O101": [-0.32, -2.92, 2.06], "In3": [-1.12, 2.98, -1.65], "O266": [0.37, 2.11, -3.0], "O240": [-2.64, -0.98, 2.39], "O260": [0.0, 3.19, 1.94], "O268": [-2.33, 3.05, 0.01], "O134": [3.83, -0.01, 1.01], "Al153": [-3.24, 0.68, 2.71], "O138": [0.55, 4.18, -1.26], "In14": [1.43, 4.15, 0.58], "O264": [0.81, -4.82, 0.8], "Al178": [0.6, -4.39, 2.51], "Al172": [-4.36, -1.83, 2.54], "Zn44": [-0.13, -5.13, -1.7], "O74": [-1.98, 5.01, -2.07], "O104": [0.38, -5.34, -3.81]}}], "higher_forms_with_the_passivant": {"charge 0": {"r²SCAN": [{"eV_higher": 0.38, "net_spin_moment_mu_B": 0, "new_bonds_angstrom": {"Ga11–O264": 1.99, "Ga11–F271": 1.89, "Zn44–O104": 2.09, "Zn47–F271": 2.04, "Zn47–F272": 2.08, "Al179–F272": 1.83}, "broken_bonds_angstrom": {"Ga18–O129": 2.68, "Zn44–O264": 2.8}}, {"eV_higher": 1.26, "net_spin_moment_mu_B": 0, "new_bonds_angstrom": {"Ga11–O264": 2.0, "Zn44–O104": 2.16, "Zn47–F271": 2.14, "Al171–F272": 1.97, "Al179–F271": 1.96, "Al179–F272": 1.87}, "broken_bonds_angstrom": {"Zn44–O264": 2.6, "O82–Al171": 2.73}}]}}, "run_times": ["r²SCAN relaxation in our DFT code, 49 runs (269 to 271 atoms): 64 to 880 s each on 16 vCPUs (AMD EPYC, Intel Xeon).", "search of the defect's forms with the learned potential PET-MAD, 6 runs (269 to 271 atoms): 177 to 667 s each on 16 vCPUs (AMD EPYC, Intel Xeon).", "r²SCAN single point with a search for lower states in our DFT code, 6 runs (269 to 271 atoms): 127 to 345 s each on 16 vCPUs (AMD EPYC).", "r²SCAN rough single points on the proposed forms in our DFT code, 11 runs (269 to 271 atoms): 83 to 145 s each on 16 vCPUs (AMD EPYC, Intel Xeon).", "relaxations with a learned potential, and not DFT, 10 runs (269 to 271 atoms): 9 to 19 s each on one shared H100.", "HSE06 relaxation in our DFT code (270 atoms): 32 s on one H200.", "HSE06 single point with a search for lower states in our DFT code (270 atoms): 598 s on 32 vCPUs (AMD EPYC).", "HSE06 relaxation in our DFT code, 4 runs (269 to 271 atoms): 356 to 594 s each on 16 vCPUs (AMD EPYC).", "HSE06 relaxation in our DFT code (269 atoms): 533 s on 32 vCPUs (AMD EPYC).", "HSE06 single point with a search for lower states in our DFT code, 4 runs (269 to 271 atoms): 34 to 74 s each on one H200.", "HSE06 single point with a search for lower states in our DFT code (269 atoms): 43 s on one H100.", "HISS single point with a search for lower states in our DFT code, 3 runs (269 atoms): 50 to 78 s each on one H200.", "HISS single point with a search for lower states in our DFT code (270 atoms): 909 s on 32 vCPUs (Intel Xeon).", "TASK single point with a search for lower states in our DFT code, 4 runs (269 to 270 atoms): 136 to 351 s each on 16 vCPUs (AMD EPYC).", "HISS single point with a search for lower states in our DFT code (271 atoms): 77 s on one H100."]}